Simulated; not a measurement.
{"formula": "Sr2GaSbO6", "space_group": "I4/m", "property": "point defect", "of": {"defect": "Si on Ga's site"}, "method": {"name": "r²SCAN supercell at one k-point, searched from several starting structures in PBEsol, corrected for its size, and set against HSE06's band edges", "program": "VASP 6.6.1, with our DFT code for the band edges and the permittivity, and pydefect 0.10.1 for the correction", "known_error": "Twenty donors' levels were 0.15 eV from measured ones on average, but the seven deeper than 0.1 eV were 0.4 off and the worst 1.4; formation energies were 0.5 eV off for Schottky and Frenkel pairs, nearly all in halides, and a like calculation of neutral oxygen vacancies was 0.8 eV off."}, "notes": ["Charges from +1 to −1 were calculated, in a supercell of 60 atoms whose images lie 9.6 Å apart. There, at one mean-value k-point, away from Γ, VASP relaxed eight defect structures with PBEsol, and then, with r²SCAN, the best at each charge that the defect held. A relaxation stops, often at its first step in the second functional, once it is predicted to gain under 4 meV more in the first or 8 meV in the second, and that gain is counted. One that runs out of steps may have up to 50 meV left. The size correction (after Kumagai and Oba) uses a static permittivity of 17.3 to 17.6 by axis.", "The remaining notes are on the crystal's structure and ground state.", "The gap in r²SCAN is typically 20 to 30% too narrow, by our tests."], "caution": "Some of these results are doubtful; see the notes after them.", "structure": {"cell": {"a": 5.535, "c": 7.961}, "sites": [["Sr", "4d", 0, 0.5, 0.25], ["Ga", "2a", 0, 0, 0], ["Sb", "2b", 0, 0, 0.5], ["O", "4e", 0, 0, 0.2513], ["O", "8h", 0.2151, 0.2847, 0]], "relaxed_in": "r²SCAN", "starting_structure": "a calculated one from the Materials Project"}, "values": {"host_band_gap_eV": 3.23, "stable_charges": [1, 0], "transition_levels": [{"charges": "+1/0", "above_valence_band_eV": 3.22, "below_conduction_band_eV": 0.01, "kind": "shallow donor"}], "formation_energy_with_fermi_level_at_valence_band_top_eV": {"+1": -0.49, "0": 2.73}, "formation_energy_with_fermi_level_in_mid_gap_eV": 1.13, "growth_for_these_energies": {"favours_the_defect": "most", "chemical_potentials_from_elements_at_0_K_eV": {"Si": -5.3, "Ga": -1.76}, "in_equilibrium_with": ["solid Sr₂Sb₂O₇ from the Materials Project", "solid Sr₂Sb₂O₅ (structure by analogy)", "solid Sr₂SiO₄ from the Materials Project", "solid Sr₂Ga₂SiO₇ (structure by analogy)"]}}, "ground_state": {"method": "r²SCAN", "program": "our DFT code", "energy_above_hull_meV_per_atom": 0, "magnetic_order": "none"}, "notes_on_the_results": {"notes": ["Aligned by the mean electrostatic potential, HSE06's valence-band top lies 0.84 eV below r²SCAN's, and its conduction-band bottom 0.22 eV above r²SCAN's, whose gap is 2.18 eV with the supercell's settings. These values leave out spin–orbit coupling, which hardly changes the ground state's gap. Unless it is said below, a deep level stays put while those edges move, so its depth changes by that edge's shift.", "The level (+1/0) is shallow: no deeper state of its electron was found by a search that began in PBEsol, and a hydrogen-like model with a calculated band mass of 0.3 free-electron masses binds it by roughly 0.013 eV.", "At a charge of +1, it has 6 O at 1.84 to 1.88 Å, where Ga had 6 O at 1.98 to 2.00 Å.", "At a charge of −1 the extra electrons spread widely from each of the search's usual starting structures that settled in PBEsol, whose conduction band lies too low. So three distorted starting structures were relaxed again at a k-point where that band lies 0.89 eV higher. None gave a settled structure with those electrons localised in the gap. A DX centre isn't ruled out.", "O₂ is taken as no richer than at 1000 K and 1 bar, and all else is at 0 K. With the Fermi level less than 0.49 eV above the valence-band top its energy is below zero, so it would form until it had pushed the Fermi level back.", "Only the nearest neighbours are listed, so longer bonds may be left out. HSE06 often makes so wide a gap too narrow, by a few tenths of an eV or, in the widest, by over 2 eV, so levels may lie further from one edge or both than is given, and one just inside the true gap may be missed. The edges' error also passes into the formation energies of charged states, and of those with a shallow or localised carrier."]}, "run_times": {"this_property": ["Our DFT code, HSE06 single point with band energies (10 atoms, 4×4×4 k-mesh, bands at 2 k-points): 12 s on 16 vCPUs (AMD EPYC).", "Our DFT code, r²SCAN single point with band energies (10 atoms, 6×6×6 k-mesh, bands at 4 k-points): 12 s on 4 vCPUs (Intel Xeon Platinum 8259CL).", "Our DFT code, r²SCAN DFPT Γ-point phonons, permittivity and Born charges with their ground state (10 atoms, 5×5×5 k-mesh, further k-points of its own for the field's response): 45 s on 4 vCPUs (AMD EPYC 9R45).", "pydefect, finite-size charge corrections, 7 runs: 2 to 4 s each on 4 vCPUs, summing to 21 s.", "Its runs, timed or not, include those on the perfect crystal, and any on an element, but not those behind its hull of competing phases."]}}